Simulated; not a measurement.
{"formula": "ZrGeTe", "space_group": "P4/nmm", "property": "Seebeck coefficient against doping and temperature", "of": {"carriers": "electrons"}, "method": {"name": "Boltzmann equation at a constant relaxation time, on HSE06's bands with spin–orbit coupling, as our own script fitted them to its levels and r²SCAN's", "program": "The DFT code and BoltzTraP2 26.3.1", "known_error": "In our tests on five undoped semimetals at 300 K, it had the wrong sign in two, and missed the measured coefficients by 8 to 79 μV/K, while it gave another, Fe₂VAl, a false gap of about 1 eV. In later tests with the DFT code on ScAs and WSi₂, whose bands overlap by over 1 eV, it had the right signs, and missed their small coefficients by up to 7 μV/K. Our only test on a doped crystal whose bands overlap by over 0.1 eV in r²SCAN was Cu₃SbSe₄, which is really a semiconductor, and there it missed measured coefficients by up to 370 μV/K. Our checks add no k-points between the lines that a note describes, so a value can occasionally be off by several times what they show, above all where many bands cross near an edge, as in a supercell."}, "notes": ["Each mass is that of one parabolic band with as many electrons and the same conductivity or Seebeck coefficient. Those are of the electrons alone, and count the undoped crystal's own among them.", "The values without an axis are for grains of all orientations side by side.", "While one sign of carrier conducts, the coefficient depends on how the relaxation time changes with energy, and not on its length. The second set of values has scattering in proportion to the density of states, which in doped crystals missed measurements by more, nearly always falling short, and sometimes had the wrong sign. Among undoped semimetals it had the measured sign in CoSi, NbP, NbAs, TaAs and ScAs, but on r²SCAN's bands not in Fe₂VAl.", "Doping only moves the Fermi level in the static crystal's bands, which is crude at 10²¹ per cm³. Phonon drag and polarons are left out, and whether the crystal can be so doped or so heated isn't calculated."], "caution": "Some of these results are doubtful; see the notes after them.", "structure": {"origin_choice": 2, "cell": {"a": 3.764, "c": 10.11}, "sites": [["Zr", "2c", 0.25, 0.25, 0.2137], ["Ge", "2a", 0.75, 0.25, 0], ["Te", "2c", 0.25, 0.25, 0.6562]], "relaxed_in": "r²SCAN", "starting_structure": "a measured one from the Crystallography Open Database"}, "values": {"net_doping_per_cm3": [1e+18, 1e+19, 1e+20, 1e+21], "seebeck_coefficient_microvolt_per_K": {"300 K": [1, 1, 1, 2], "600 K": [0, 0, 1, 3], "900 K": [2, 2, 2, 3]}, "seebeck_coefficient_with_scattering_by_density_of_states_microvolt_per_K": {"300 K": [9, 9, 9, 7], "600 K": [14, 14, 15, 13], "900 K": [18, 18, 19, 19]}, "seebeck_coefficient_by_axis_microvolt_per_K": {"a": {"300 K": [2, 2, 2, 2], "600 K": [1, 1, 2, 4], "900 K": [3, 3, 3, 5]}, "c": {"300 K": [-13, -13, -13, -10], "600 K": [-24, -24, -24, -19], "900 K": [-29, -29, -29, -27]}}, "conductivity_over_relaxation_time_1e18_per_ohm_m_s": {"300 K": [260, 260, 260, 250], "600 K": [260, 260, 260, 250], "900 K": [260, 260, 260, 250]}, "conductivity_over_relaxation_time_by_axis_1e18_per_ohm_m_s": {"a": {"300 K": [380, 380, 370, 360], "600 K": [370, 370, 370, 360], "900 K": [370, 370, 370, 360]}, "c": {"300 K": [30, 30, 31, 37], "600 K": [30, 30, 31, 37], "900 K": [30, 30, 31, 36]}}, "undoped_seebeck_coefficient_microvolt_per_K": {"300 K": 1, "600 K": 0, "900 K": 2}, "undoped_seebeck_coefficient_with_scattering_by_density_of_states_microvolt_per_K": {"300 K": 9, "600 K": 14, "900 K": 18}, "undoped_seebeck_coefficient_by_axis_microvolt_per_K": {"a": {"300 K": 2, "600 K": 1, "900 K": 3}, "c": {"300 K": -13, "600 K": -24, "900 K": -29}}, "undoped_conductivity_over_relaxation_time_1e18_per_ohm_m_s": {"300 K": 260, "600 K": 260, "900 K": 260}, "undoped_conductivity_over_relaxation_time_by_axis_1e18_per_ohm_m_s": {"a": {"300 K": 380, "600 K": 370, "900 K": 370}, "c": {"300 K": 30, "600 K": 30, "900 K": 30}}, "undoped_carriers_of_each_sign_per_cm3": {"300 K": 7.5e+20, "600 K": 7.8e+20, "900 K": 8.3e+20}, "fermi_level_above_the_conduction_band_bottom_eV": {"300 K": [0.29, 0.29, 0.3, 0.41], "600 K": [0.29, 0.29, 0.3, 0.41], "900 K": [0.28, 0.29, 0.3, 0.41]}, "conductivity_mass_in_electron_masses": {"300 K": [0.18, 0.18, 0.18, 0.26], "600 K": [0.19, 0.19, 0.2, 0.27], "900 K": [0.21, 0.21, 0.22, 0.28]}, "seebeck_mass_in_electron_masses": {"300 K": [0.51, 0.51, 0.51, 0.53], "600 K": [0.61, 0.61, 0.6, 0.57], "900 K": [0.66, 0.66, 0.66, 0.62]}, "overlap_of_these_bands_eV": 0.68}, "ground_state": {"method": "r²SCAN", "program": "dft", "energy_above_hull_meV_per_atom": 0, "magnetic_order": "none"}, "notes_on_the_results": {"notes": ["The bands are r²SCAN's, corrected by a fit to HSE06's own levels at 46 k-points. Near the edges the fit misses a point that is left out of it by about 6 meV, on average.", "The bands have an overlap of 0.68 eV, against an overlap of 0.61 eV in r²SCAN with spin–orbit coupling. A narrow gap or an overlap can change much with the method, and these results with it.", "Within 0.3 eV of their bottom, the conduction bands have minima at a point near k = (0.48, 0, 0.5) (4 valleys), at a point near k = (0.5, 0, 0.19) (4 valleys, 0.04 eV higher), at a point near k = (0.5, 0, 0.31) (4 valleys, 0.04 eV higher) and at a point near k = (0.5, 0, 0.06) (4 valleys, 0.04 eV higher). Here k is in the reciprocal axes of the conventional cell. Valleys with a barrier of under 15 meV between them count as one. Where two bands cross, the interpolation can make the crossing look like a valley.", "The sums count the calculated bands' states within 1.2 eV of the band edges, with BoltzTraP2's limit on the Fermi function's argument (fd._FD_XMAX) set to 60. For the second set, our script finds the mean squared velocity at each energy in bins of 0.005 meV, on up to eight randomly shifted k-meshes.", "BoltzTraP2 interpolated the bands from 1,945 k-points that symmetry leaves distinct, and misses further points near the edges by about 3 meV. The crystal's lattice planes lie up to 10.1 Å apart, so each k-point near a band edge was put on a line of 16 across the zone, at right angles to those planes. As a check, the sums were repeated with lines of half as many, and with a Fourier series that is smoother from one line to the next, and on a coarser mesh of the interpolated bands, each time with other random shifts. That changes the given tables of Seebeck coefficients and conductivities by 2% or less, with a coefficient's size taken as at least 86 μV/K and at most 500.", "If the real crystal has a gap, even HSE06 may leave it too narrow or closed, since the structure was relaxed without one, which can move the bonds that set it.", "The undoped crystal's own electrons and holes change the coefficient by 10 μV/K or more up to 10²¹ per cm³ at 300 K, up to 10²¹ at 600 K and up to 10²¹ at 900 K, and the second set's often at heavier doping and lower temperature too. Those values, of which some even have their sign reversed, hang on the overlap, and on giving electrons and holes the same relaxation time.", "The undoped values hang on the overlap, and the coefficient above all on the assumption that electrons and holes have the same relaxation time.", "No doping that was calculated gives the coefficient the carriers' own sign, so they have no power factor.", "The remaining notes are on the crystal's structure and ground state.", "The crystal's relaxation moved far from the starting structure.", "Its volume ends 11% larger and its cell's c ends 18% longer than in the measured structure from which it began, which is beyond the usual error."]}, "run_times": {"this_property": ["r²SCAN+SOC single point with band energies, 18 runs (6 atoms, 384 k-points): from 8 s (bands at 11 k-points) to 24 s (bands at 131 k-points) on 16 vCPUs, summing to 5.1 min.", "Gaussian-process model of a hybrid's correction to the bands, 3 runs: 2 to 3 s each on 4 vCPUs (Intel Xeon), summing to 7 s.", "HSE06+SOC single point with band energies, 2 runs (6 atoms, 36 k-points, light settings): 5.3 min (bands at 16 k-points) and 8.2 min (bands at 20 k-points) on 16 vCPUs (AMD EPYC).", "BoltzTraP2, band interpolation and Boltzmann transport, 4 runs (6 atoms, 7 bands): from 48 s to 2.5 min (both of those: 1,945 irreducible k-points) on 4 vCPUs (AMD EPYC), summing to 6.1 min.", "BoltzTraP2, band interpolation and search for valleys (6 atoms, 7 bands, 659 irreducible k-points): 30 s on 4 vCPUs (AMD EPYC).", "Together these used 5.4 vCPU-hours."]}}